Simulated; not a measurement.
{"formula": "Cs2InBr5", "space_group": "I4mm", "property": "refractive index and optical absorption", "method": {"name": "r²SCAN+rVV10 by independent particles, moved to HSE06's gap, without excitons, local fields, phonons or spin–orbit coupling", "program": "dft", "known_error": "In our tests on 54 crystals with direct gaps over 1.2 eV, it missed the refractive index measured below the gap by 3% on average, while Abbe numbers were about a quarter too high, and absorption near the edge was often only half the measured."}, "notes": ["The onsets share the error of HSE06's gap. In our tests on 31 oxides and halides of Zn, Cd, Ga, In, Ge, Sn or Sb, HSE06's gap was nearly always narrower than the measured one, by 0.55 eV on average.", "The remaining notes are on the crystal's structure and ground state.", "The gap of a halide in r²SCAN+rVV10 is typically 25 to 35% too narrow, by our tests."], "caution": "Some of these results are doubtful; see the notes after them.", "values": {"refractive_index_at_long_wavelengths": 1.76, "electronic_permittivity": 3.08, "refractive_index_at_589_nm": 1.8, "refractive_index_at_589_nm_by_polarisation": {"across c": 1.82, "along c": 1.76}, "birefringence_at_long_wavelengths": 0.049, "birefringence_at_589_nm": 0.059, "abbe_number": 25, "onset_of_direct_absorption_at_1_per_μm_eV": 3.81, "onset_above_band_gap_eV": 0.17, "onset_of_direct_absorption_at_10_per_μm_eV": 4.45, "direct_absorption_at_589_nm_per_μm": 0, "efficiency_of_an_ideal_solar_cell_0.5_μm_thick_by_direct_absorption_percent": 0.2}, "structure": {"cell": {"a": 7.921, "c": 10.197}, "sites": [["Cs", "4b", 0, 0.5, 0], ["In", "2a", 0, 0, 0.2049], ["Br", "2a", 0, 0, 0.9565], ["Br", "8c", 0.2312, 0.2312, 0.2553]], "relaxed_in": "r²SCAN+rVV10", "starting_structure": "a calculated one from the Open Quantum Materials Database"}, "ground_state": {"method": "r²SCAN+rVV10", "program": "dft", "energy_above_hull_meV_per_atom": 42, "magnetic_order": "none"}, "notes_on_the_results": {"notes": ["Every transition is moved up by 0.72 eV, which makes the least direct gap 3.70 eV, as in HSE06. The band gap in HSE06 is 3.64 eV, and without phonons nothing is absorbed between the two.", "The transition across r²SCAN+rVV10's least direct gap, at Γ, is forbidden or nearly so: its Kane energy 2|p|²/m is under 0.01 eV. The first transition at that point whose mean Kane energy is 1 eV or more lies 0.09 eV higher.", "Some polarisation reaches 1 per μm at 3.80 eV, and at 4.10 eV all of them do, a spread of 0.30 eV. By axis, it is first reached at 3.80 eV across c and 4.10 eV along c.", "Up to 11 eV, the mean ε₂, smoothed by 0.1 eV, has peaks of 1.5 at 4.8 eV, 2.6 at 6.8 eV, 4.7 at 8.2 eV and 3.7 at 9.7 eV.", "Spin–orbit coupling, which is left out, narrows the band gap by 0.08 eV, and may move the onsets by as much."]}, "run_times": {"this_property": ["HSE06 single point with band energies (8 atoms, 3×3×3 k-mesh, bands at 5 k-points): 24 s on 16 vCPUs (Intel Xeon).", "r²SCAN+rVV10 single point with independent-particle optics (8 atoms, 75 k-points, 87 bands, k·p interpolation between the k-points): 51 s on 4 vCPUs (Intel Xeon).", "r²SCAN+rVV10 single point with independent-particle optics (8 atoms, 75 k-points, 1 k-point for the optics, 22 empty bands): 36 s on 4 vCPUs (Intel Xeon).", "Together these used 12 vCPU-minutes."]}}